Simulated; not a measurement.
{"formula": "Cu2VO3(AsO4)", "space_group": "Cm", "property": "relaxed structure and formation energy", "method": {"name": "r²SCAN+U (U = 3 eV on Cu and 1 eV on V)", "program": "dft", "known_error": "On oxides, oxysalts and halides of mono- and divalent Cu in our tests, each left out of the fit of its elements' energies, it missed measured formation enthalpies by 0.02 eV per atom on average. Its competing phases and elements may have used one too. Put on one zero, their energies agreed within 0.13 meV per atom in nine of ten, but about one magnetic run in fifty ended in another state."}, "notes": ["The hull is built from a list of measured and predicted phases of these elements, in the same method. Most of those were relaxed by a learned potential and then loosely by DFT, which in a few left the potential's cell as it was.", "The energies of the metals with a U, and of O₂, F₂ and Cl₂, each have a shift that is fitted to measured formation enthalpies.", "A label such as O1 counts that element's sites, in the structure's order.", "The formation energy is relative to Cu's fitted energy, V's fitted energy, black As (not its usual form) and O₂'s fitted energy.", "Our list of phases has no other structure of this formula, so none was compared.", "Its gap is called direct or indirect in the zone of the magnetic cell, which is twice as large as the crystal's primitive cell and folds its bands.", "In our tests on ten oxides and oxychlorides of divalent Cu, the gap in r²SCAN with a U missed measured ones by 0.4 eV on average, and was from 1.0 too narrow to 0.4 too wide.", "r²SCAN+U can choose the wrong magnetic order, or give one to a crystal that really has none."], "caution": "Some of these results are doubtful; see the notes after them.", "structure": {"cell": {"a": 7.121, "b": 8.221, "c": 4.983, "beta": 110.54}, "sites": [["Cu", "4b", 0, 0.1851, 0], ["V", "2a", 0.3318, 0, 0.5382], ["As", "2a", 0.7569, 0, 0.356], ["O", "2a", 0.111, 0, 0.235], ["O", "2a", 0.5281, 0, 0.3986], ["O", "2a", 0.9323, 0, 0.6864], ["O", "4b", 0.2532, 0.3294, 0.1638], ["O", "4b", 0.3452, 0.1638, 0.7361]], "relaxed_in": "r²SCAN+U (U = 3 eV on Cu and 1 eV on V)", "before_relaxation": {"source": "a calculated one from the Open Quantum Materials Database", "space_group": "Cm", "cell": {"a": 6.493, "b": 8.306, "c": 4.911, "beta": 105.66}, "sites": [["Cu", "4b", 0, 0.1826, 0], ["V", "2a", 0.2807, 0, 0.5832], ["As", "2a", 0.7521, 0, 0.3799], ["O", "2a", 0.1287, 0, 0.2199], ["O", "2a", 0.5472, 0, 0.5324], ["O", "2a", 0.9705, 0, 0.6738], ["O", "4b", 0.2463, 0.33, 0.1838], ["O", "4b", 0.3093, 0.176, 0.7665]]}}, "values": {"formation_energy_eV_per_atom": -1.501, "energy_above_hull_meV_per_atom": 9, "band_gap_eV": 2.16, "gap_is_direct": false, "least_direct_gap_eV": 2.25, "density_g_per_cm3": 4.44, "volume_Å3_per_atom": 12.42, "magnetic_order": "antiferromagnetic", "kind_of_order_is_decided_in_this_method": true, "net_moment_μB_per_formula_unit": 0.0, "dimensions_of_bonding": 3, "is_polar": true, "nearest_neighbours_Å": {"V–O": 1.65, "As–O": 1.68, "Cu–O": 1.86}, "neighbours": {"Cu": "5 O at 1.86 to 2.19 Å [CuO₅ trigonal bipyramid]", "V": "4 O (2 at 1.65, 1 at 1.76 and 1 at 1.77 Å) [VO₄ tetrahedron, angles 105 to 111°]", "As": "4 O (1 at 1.68, 2 at 1.69 and 1 at 1.71 Å) [AsO₄ tetrahedron, angles 104 to 114°]", "O1": "1 V at 1.76 Å and 2 Cu at 1.91 Å", "O2": "1 As at 1.71 Å and 1 V at 1.77 Å (As–O–V 165°)", "O3 and O4": "1 As at 1.68 to 1.69 Å and 2 Cu at 2.07 to 2.19 Å", "O5": "1 V at 1.65 Å and 1 Cu at 1.86 Å (V–O–Cu 149°)"}, "shortest_distances_of_other_pairs_Å": {"Cu–Cu": 3.04, "Cu–V": 3.26}, "lowest_mixture_of_other_formulas": [{"formula": "Cu3(AsO4)2", "space_group": "P2_1/c", "share_of_atoms": 0.591, "formation_energy_eV_per_atom": -1.177, "structure_is_from": "the Materials Project"}, {"formula": "CuV2O6", "space_group": "P-1", "share_of_atoms": 0.409, "formation_energy_eV_per_atom": -1.99, "structure_is_from": "the Materials Project"}], "energy_above_that_mixture_meV_per_atom": 9}, "notes_on_the_results": {"notes": ["DFT reaches this structure both by itself and after a learned potential has taken the relaxation's first steps. No distortion of lower symmetry was looked for, except any that an order of spins or orbitals brings, so the crystal may be unstable against one.", "The crystal's relaxation moved far from the starting structure.", "Occupations of the d shells' natural orbitals, out of 1 for each spin, with U = 3 eV on Cu and 1 eV on V: Cu, majority 0.99 × 4, 0.98 and minority 1.00, 0.99 × 3, 0.28; V, 0.36, 0.35, 0.32, 0.30, 0.28 in both spins.", "The electrons with a U may settle in several states, and this is the lowest that a search found in this cell."]}, "run_times": {"relaxation_and_ground_state": ["The learned potential PET-OMat, first guess at the structure, which DFT may not use (11 atoms): 13 s on 4 vCPUs (AMD EPYC).", "r²SCAN+U single point, 13 runs: from 9 s (11 atoms, 80 k-points, light settings) to 34 s (22 atoms, 40 k-points, spin-polarised, light settings) on 4 vCPUs (AMD EPYC), summing to 4.7 min.", "r²SCAN+U single point, 15 runs (spin-polarised): from 13 s (22 atoms, 45 k-points, light settings) to 30 s (22 atoms, 144 k-points) on 16 vCPUs (AMD EPYC), summing to 5.0 min.", "r²SCAN+U search for the lowest filling of the orbitals, 3 runs (spin-polarised, light settings): from 23 s (22 atoms, 9 k-points) to 32 s (11 atoms, 3×3×3 k-mesh) on 4 vCPUs (AMD EPYC), summing to 79 s.", "r²SCAN+U relaxation, 7 runs (spin-polarised): from 8 s (11 atoms, 45 k-points, 2 steps) to 39 s (22 atoms, 45 k-points, 7 steps) on 16 vCPUs (AMD EPYC), summing to 2.6 min.", "r²SCAN+U single point with band energies, 3 runs (22 atoms, 144 k-points, spin-polarised): from 40 s (bands at 48 k-points) to 53 s (bands at 30 k-points) on 16 vCPUs (AMD EPYC), summing to 2.4 min.", "Together these used 3.1 vCPU-hours."]}}